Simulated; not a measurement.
{"film": "amorphous Ga–Zn oxide (Ga:Zn = 2:1)", "defect": "one added O", "series": "Added O atoms in amorphous Ga–Zn oxide (Ga:Zn = 2:1), from site to site", "method": "Plane-wave PAW DFT in our DFT code, at the one k-point (¼, ¼, ¼) and at the film's own fixed lattice. r²SCAN found the structures, with the middle of a smooth cutoff at 330 eV in the searches and then at 540 eV. HSE06, DD-PBE0 and HISS are single points at those structures, at 510 eV. DD-PBE0 has 1/ε∞ = 0.313 of exact exchange, by the film's calculated ε∞, and HISS is a double range-separated hybrid. An even number of electrons was relaxed without spin, and then tested for a lower magnetic state in r²SCAN, but in the hybrids only at a peroxide's saddles with a narrow gap. \"HSE06, relaxed\" is no single point, but has each structure converged again in HSE06. At each charge DFT relaxed starting structures about the site. Where a first round of those gave a form of the wanted sort, with an even number of electrons, a learned potential proposed more. The lowest form of that sort was taken, which needn't be the lowest in the cell. Where hops were searched, it then settled, step by step, into any lower minimum that it reaches with its charge kept, either over less than 0.2 eV or, if that minimum is no hop away, by a way no higher than its lowest hop. The film wasn't annealed about it. At −2 the added O is an oxide ion like the rest, and is taken to be the one that is left over when all O are matched to the perfect film's sites by the least movement. At 0 two O are bonded, as a peroxide. The first starts lay within about 3.5 Å of the chosen O, and were followed wherever they relaxed to. The charge −1, which has one hole within 4.2 Å of the added O, was searched from their forms. A single hole counts as trapped if two atoms have at least 0.45 of its spin in r²SCAN, by Hirshfeld's moments. r²SCAN tends to spread a hole, and to distort the film too little about it. It may find none where a hybrid would, and the hybrids' single points may bind one too weakly. That, or a missed form, would make the correlation energy U too low. So a hole was also relaxed in HSE06 directly, with the metals pushed back from one O near the defect, and the spin set there. It began from r²SCAN's lowest minimum, or from the form with no hole, and r²SCAN's starts may include its result. In \"HSE06, relaxed\", levels and comparisons between sites take the lower of the two forms, unless that hole went over 4.2 Å away. Where it's over 0.1 eV the lower, those comparisons leave out the other methods' values that involve this charge, as a film's means always do. They leave out those values in every method where HSE06's hole didn't stay at the defect, and r²SCAN's lies over 0.2 eV above one that spread or went elsewhere. A formation energy has the Fermi level at the same method's conduction edge, counts O from ½O₂ at rest, and has Kumagai and Oba's correction for a charge's images. A level (q/q′) is the Fermi level at which those charges' lowest forms tie. Unless they say otherwise, levels are counted from the same method's conduction edge in the perfect cell, with its atoms at rest, so a positive one is in the band. The valence edge is that cell's highest filled level, and a level under it means that the holes would rather be in the band. Two charges' forms may lie at different places, and what is calculated from both then includes the energy of that move. The edges are from a 2×2×2 mesh through Γ. Electrons that spread over more than a quarter of the atoms are the band's, and give no value. Atoms' charges and spins, lengths and harmonic wavenumbers are r²SCAN's, the last with all but the defect's own atoms held. A free energy adds the ideal gases, those atoms' modes and an O₂'s spin states, less the chosen O's three modes for each O of the film that those atoms include or replace, and no other change in the film's vibrations or edges. To see whether the glass itself had relaxed, each of r²SCAN's forms was undone and relaxed, which can miss a gain. A form one hop away wasn't, and may include one. It's the end of a hop that was recorded, and others may end lower. In, Ga and Zn count as bonded to O, F or N within 2.65, 2.35 and 2.5 Å, and to Cl within 0.35 more. Two anions are bonded within 2.1 Å, or 2.3 with Cl. A metal's count of O leaves out an added O₂. Its bond to O is broken or made if it passes that length by 0.15 Å on both sides. Coordinates are in Å from the middle of the defect's anions, or from the O that has most of a lone hole, as are a form's distances to the chosen site and to other forms. The film's change leaves out any atom that is added or taken out, with its bonds.", "film's_making": "The film is modelled by 8 cubic, periodic and stoichiometric cells of 168 atoms, with no surface and no hydrogen of their own. A learned potential cooled each from a melt, at 10 K/ps from 1,900 to 700 K, at no pressure. r²SCAN relaxed the cells to zero pressure, though a cube keeps a shear stress of about 1 GPa, and aged them: it put a vacancy (neutral, and +2) or a proton at each O, or a hydride beside each metal atom, relaxed, undid that and relaxed again, and kept any form that was over 0.04 eV lower with no O–O or metal–metal bond. A wider search can still find lower ones. A sputtered or ALD film isn't made so, and its structure may differ.", "known_errors": "At 30 sites of ten such defects in three compositions, r²SCAN's search was repeated with up to twice the starts and other random shakes. Of their 55 forms, 51 kept their energy within 0.05 eV. The other four differed by 0.3 to 0.5 eV (20 to 35% of r²SCAN's mean gap), two each way, so a search can miss a lower form. In cells four times as large, relaxed again in r²SCAN at the lower cutoff and with no new search, 55 formation energies moved by 0.13 eV, and 39 levels by 0.12 (root mean squares; both about 9% of that gap). Those of charged added O, of two holes and of two trapped electrons moved by up to 0.5. At the same structures, 16 r²SCAN levels differed in VASP by 0.04 eV, and 47 formation energies by 0.08 (root mean squares; 3 and 6% of that gap). From each method's conduction edge, 27 two-electron levels of added O, and of N, F or Cl in an O's place, lay on average 0.60 eV higher in r²SCAN than in the RPA with G₀W₀'s edge, and 0.42 higher in HSE06 (20 and 14% of G₀W₀'s gap). DD-PBE0's and HISS's differed from the RPA's by 2 and 4% of it (root mean squares).", "lab_check": "No energy or level of this defect in an amorphous film was compared with a measurement, so those and their trends with composition are unchecked. We found no sound measured energy of a peroxide of In, Ga or Zn. In crystals, the enthalpies of making Li₂O₂, SrO₂ and BaO₂ from their metals' oxides and O₂ were compared with measured ones, at 298 K and with r²SCAN's harmonic modes. HSE06's were too high by 0.29 eV for each added O (a root mean square; 49% of their size), which misses our bar of 0.2 eV, DD-PBE0's by 49%, HISS's by 41% and r²SCAN's by 27%. HSE06's changes between metals were off by 17% of the measured changes, within our bar of 50%. HSE06's gap of amorphous InGaZnO₄ is 21% under measured ones, and DD-PBE0's and HISS's are 8 to 9% over.", "cell": {"atoms": "Ga48 Zn24 O96", "side_Å": 12.9, "film's_density_g/cm³": 5.08}, "site": "cell 7, site 136, an O that was chosen at random, apart from its cell's others", "cell's_gap_eV": {"r²SCAN": 1.65, "HSE06": 2.89, "DD-PBE0": 4.23, "HISS": 3.79, "HSE06, relaxed": 2.83}, "calculated_static_permittivity_in_the_correction": 10.4, "charges": [{"charge": "0", "starting_structures": "48", "it_is": "a peroxide ion", "bonds": ["O–O at 1.480 Å"], "its_anions": [{"atom": "O", "its_metals_(and_how_many_O_each_has)": "Ga at 1.94 Å (4 O), Ga at 1.96 Å (4 O)", "Bader_charge_e": -0.75}, {"atom": "O", "its_metals_(and_how_many_O_each_has)": "Ga at 1.89 Å (4 O), Zn at 2.33 Å (6 O)", "Bader_charge_e": -0.65}], "from_the_chosen_site_Å": 3.11, "film's_change": {"furthest_move": "O by 0.59 Å", "move_over_0.5_Å": "1 O", "bonds_broken": "1 Ga–O and 1 Zn–O", "bonds_made": "1 Zn–O"}, "atoms_within_3.5_Å_xyz": "O 0.12 0.66 0.31; O -0.12 -0.66 -0.31; Ga -1.96 -1.00 -0.03; Ga 0.66 0.37 2.16; Ga 0.07 2.17 -0.94; Zn 1.07 -2.49 0.52; O 0.72 -1.44 2.33; O -2.97 0.26 -0.76; O -2.35 -1.29 1.73; O -1.00 1.93 -2.36; O 2.62 -1.95 -0.44; O 2.40 1.03 2.16; Ga -2.38 0.72 -2.43; O -0.24 3.46 0.36; O -2.21 -2.44 -1.19", "its_own_atoms'_wavenumbers_cm⁻¹": [883, 564, 511, 290, 272, 187], "formation_energy_eV": {"r²SCAN": 0.86, "HSE06": 0.98, "DD-PBE0": 0.94, "HISS": 0.84, "HSE06, relaxed": 1.0}, "to_add_for_a_free_energy_eV": {"against": "0.2 bar of O₂"}}, {"charge": "−1", "starting_structures": "8, of which 6 spread the hole over many atoms", "its_anions": [{"atom": "O", "its_metals_(and_how_many_O_each_has)": "Zn at 1.98 Å (4 O), Zn at 2.04 Å (5 O), Ga at 2.05 Å (5 O)", "Bader_charge_e": -0.97, "spin": 0.56}], "atoms_with_at_least_0.1_of_the_hole's_spin": [{"atom": "O", "its_metals_(and_how_many_O_each_has)": "Zn at 1.98 Å (4 O), Zn at 2.04 Å (5 O), Ga at 2.05 Å (5 O)", "Bader_charge_e": -0.97, "spin": 0.56, "is_the_defect's_own_atom": true}, {"atom": "O", "its_metals_(and_how_many_O_each_has)": "Ga at 1.86 Å (5 O), Zn at 1.92 Å (4 O), Zn at 1.99 Å (4 O)", "Bader_charge_e": -1.1, "spin": 0.32, "from_the_first_Å": 2.28, "is_the_defect's_own_atom": false}], "from_the_chosen_site_Å": 6.53, "film's_change": {"furthest_move": "O by 1.39 Å", "move_over_0.5_Å": "1 O", "bonds_broken": "1 Zn–O", "bonds_made": "1 Ga–O and 1 Zn–O"}, "atoms_within_3.5_Å_xyz": "O 0.00 0.00 0.00; Zn -0.62 -0.75 1.72; Zn 1.96 0.07 -0.55; Ga -0.87 1.68 -0.79; O 0.30 2.19 0.56; Zn -2.55 -0.83 -0.63; O -2.53 1.08 -0.05; O -1.94 -2.08 0.91; O -0.97 1.18 -2.59; O 2.63 -1.28 0.84; O 1.81 1.56 -1.93; O -1.21 0.67 2.92; O 2.41 -1.35 -1.92; O -1.98 -1.50 -2.30; O 0.47 -1.74 2.99", "formation_energy_eV": {"r²SCAN": -0.91, "HSE06": -0.73, "DD-PBE0": -1.32, "HISS": -1.21, "HSE06, relaxed": -0.73}, "of_which_the_images'_correction_in_r²SCAN_eV": 0.12, "the_hole_as_it_relaxed_in_HSE06_directly,_with_that_method's_lengths_and_spins": {"its_anions": [{"atom": "O", "its_metals_(and_how_many_O_each_has)": "Zn at 2.00 Å (4 O), Zn at 2.05 Å (5 O), Ga at 2.11 Å (5 O)", "spin": 0.67}], "atoms_with_at_least_0.1_of_the_hole's_spin": [{"atom": "O", "its_metals_(and_how_many_O_each_has)": "Zn at 2.00 Å (4 O), Zn at 2.05 Å (5 O), Ga at 2.11 Å (5 O)", "spin": 0.67, "is_the_defect's_own_atom": true}, {"atom": "O", "its_metals_(and_how_many_O_each_has)": "Ga at 1.84 Å (5 O), Zn at 1.92 Å (4 O), Zn at 2.00 Å (5 O)", "spin": 0.26, "from_the_first_Å": 2.24, "is_the_defect's_own_atom": false}], "from_the_chosen_site_Å": 6.55, "from_the_other_charges'_forms_Å": {"0": 5.8, "−2": 0.3}, "film's_change": {"furthest_move": "O by 1.39 Å", "move_over_0.5_Å": "1 O", "bonds_broken": "2 Zn–O", "bonds_made": "1 Ga–O and 1 Zn–O"}, "formation_energy_eV": {"HSE06, relaxed": -0.73}}}, {"charge": "−2", "starting_structures": "39", "it_is": "an oxide ion", "its_anions": [{"atom": "O", "its_metals_(and_how_many_O_each_has)": "Zn at 1.94 Å (4 O), Ga at 2.00 Å (5 O), Zn at 2.03 Å (5 O), Zn at 2.16 Å (5 O)", "Bader_charge_e": -1.29}], "from_the_chosen_site_Å": 6.62, "film's_change": {"furthest_move": "O by 1.36 Å", "move_over_0.5_Å": "1 O", "bonds_broken": "2 Zn–O", "bonds_made": "1 Ga–O and 1 Zn–O"}, "atoms_within_3.5_Å_xyz": "O 0.00 0.00 0.00; Zn -0.36 -0.53 1.83; Ga -0.58 1.82 -0.59; Zn 1.98 0.20 -0.40; Zn -2.03 -0.63 -0.41; O 0.51 2.53 0.69; O -2.32 1.32 0.17; O -1.74 -1.96 1.13; O -0.83 1.38 -2.43; O 1.93 1.68 -1.78; O -1.84 -1.31 -2.17; O 2.79 -1.07 0.99; O -1.00 0.85 3.06; O 2.58 -1.19 -1.77", "its_own_atoms'_wavenumbers_cm⁻¹": [500, 437, 370], "formation_energy_eV": {"r²SCAN": -2.17, "HSE06": -2.43, "DD-PBE0": -3.6, "HISS": -3.39, "HSE06, relaxed": -2.43}, "of_which_the_images'_correction_in_r²SCAN_eV": 0.52, "to_add_for_a_free_energy_eV": {"against": "0.2 bar of O₂", "100 °C": 0.39, "250 °C": 0.54}}], "between_the_charges'_forms_in_r²SCAN_Å": {"0 and −1": 5.8, "0 and −2": 6.0, "−1 and −2": 0.3}, "levels_from_the_conduction_edge_eV": {"(0/−2)": {"r²SCAN": -1.51, "HSE06": -1.7, "DD-PBE0": -2.27, "HISS": -2.11, "HSE06, relaxed": -1.71}, "(0/−1)": {"r²SCAN": -1.77, "HSE06": -1.71, "DD-PBE0": -2.25, "HISS": -2.05, "HSE06, relaxed": -1.73}, "(−1/−2)": {"r²SCAN": -1.26, "HSE06": -1.7, "DD-PBE0": -2.28, "HISS": -2.18, "HSE06, relaxed": -1.7}}, "those_levels_over_the_valence_edge_eV": {"(0/−2)": {"r²SCAN": 0.14, "HSE06": 1.19, "DD-PBE0": 1.97, "HISS": 1.68, "HSE06, relaxed": 1.12}, "(0/−1)": {"r²SCAN": -0.12, "HSE06": 1.18, "DD-PBE0": 1.98, "HISS": 1.75, "HSE06, relaxed": 1.1}, "(−1/−2)": {"r²SCAN": 0.4, "HSE06": 1.2, "DD-PBE0": 1.95, "HISS": 1.61, "HSE06, relaxed": 1.13}}, "correlation_energy_U,_the_second_electron's_level_less_the_first's_eV": {"r²SCAN": 0.51, "HSE06": 0.01, "DD-PBE0": -0.03, "HISS": -0.13, "HSE06, relaxed": 0.03}, "stablest_of_these_charges_at_the_conduction_edge,_before_any_hop": {"r²SCAN": "−2", "HSE06": "−2", "DD-PBE0": "−2", "HISS": "−2", "HSE06, relaxed": "−2"}, "those_methods_agree_on_it": true, "notes": ["In r²SCAN the level (0/−1) is under the valence edge, so that charge's holes would rather be in the band."], "note_on_the_runs": "A run of rough relaxations has up to four, with the time of all and the steps of the longest.", "run_times": ["rough r²SCAN relaxations of a search, in our DFT code, 35 runs (168 to 169 atoms): 206 to 1,845 s each on 4 vCPUs (AMD EPYC, Intel Xeon).", "relaxations with a learned potential, and not DFT, 2 runs (169 atoms): 6 s each on one shared H100.", "r²SCAN relaxation and single point, in our DFT code, 3 runs (169 atoms): 173 to 354 s each on 8 vCPUs (AMD EPYC, Intel Xeon).", "single points in HSE06, DD-PBE0, HISS, with the search for lower states, in our DFT code, 3 runs (169 atoms): 37 to 107 s each on one H100.", "HSE06 relaxation and single point, in our DFT code, 4 runs (169 atoms): 20 to 47 s each on one H100.", "r²SCAN force constants by finite differences, in our DFT code, 3 runs (168 to 169 atoms): 236 to 435 s each on 8 vCPUs (AMD EPYC, Intel Xeon).", "the molecule O₂ in each method, in our DFT code (2 atoms): 43 s on one H200.", "rough r²SCAN relaxations of a search, in our DFT code (168 atoms): 8 s on one H200.", "r²SCAN relaxation and single point, in our DFT code (168 atoms): 11 s on one H200.", "single points in HSE06, DD-PBE0, HISS, with the search for lower states, in our DFT code (168 atoms): 35 s on one H200.", "HSE06 relaxation and single point, in our DFT code (168 atoms): 19 s on one H200.", "single points in r²SCAN, HSE06, DD-PBE0, HISS, with the search for lower states, in our DFT code (168 atoms): 110 s on one H200.", "single points in HSE06, with the search for lower states, in our DFT code (168 atoms): 32 s on one H200."]}